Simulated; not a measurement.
{"formula": "Ba3NF3", "space_group": "P2_1/m", "property": "electric field gradients and quadrupole couplings", "method": {"name": "r²SCAN", "program": "dft", "known_error": "In our tests on 74 crystals, 83 quadrupole couplings of various elements lay typically 10% from the measured ones, and within 25% four times in five, though small ones can be far off."}, "notes": ["The gradients are for atoms at rest. Vzz is the tensor's principal value of largest size. A coupling is the size of eQVzz/h, for the isotope's tabulated quadrupole moment Q (Stone, IAEA, INDC(NDS)-0833, 2021). A site's number counts its element's sites in the structure's order.", "The remaining notes are on the crystal's structure and ground state.", "The gap in r²SCAN is typically 20 to 30% too narrow, by our tests."], "structure": {"cell": {"a": 7.602, "b": 4.052, "c": 10.602, "beta": 102.14}, "sites": [["Ba", "2e", 0.0831, 0.25, 0.3677], ["Ba", "2e", 0.2247, 0.25, 0.9244], ["Ba", "2e", 0.5933, 0.25, 0.3453], ["N", "2e", 0.1675, 0.25, 0.657], ["F", "2e", 0.0103, 0.25, 0.108], ["F", "2e", 0.5544, 0.25, 0.0977], ["F", "2e", 0.6478, 0.25, 0.6053]], "relaxed_in": "r²SCAN", "starting_structure": "a calculated one from the Alexandria database"}, "values": {"sites": {"Ba1": {"Vzz_1e21_V_per_m2": 9.51, "asymmetry": 0.08, "isotope": "137Ba", "quadrupole_coupling_size_MHz": 54.3, "highest_NQR_line_MHz": 27.2}, "Ba2": {"Vzz_1e21_V_per_m2": -5.63, "asymmetry": 0.23, "isotope": "137Ba", "quadrupole_coupling_size_MHz": 32.1, "highest_NQR_line_MHz": 16.2}, "Ba3": {"Vzz_1e21_V_per_m2": 11.8, "asymmetry": 0.23, "isotope": "137Ba", "quadrupole_coupling_size_MHz": 67.4, "highest_NQR_line_MHz": 34.0}, "N": {"Vzz_1e21_V_per_m2": 1.6, "asymmetry": 0.22, "Vzz_axis": "towards a neighbouring Ba", "isotope": "14N", "quadrupole_coupling_size_MHz": 0.789, "highest_NQR_line_MHz": 0.635}, "F1": {"Vzz_1e21_V_per_m2": 1.05, "asymmetry": 0.24}, "F2": {"Vzz_1e21_V_per_m2": 1.44, "asymmetry": 0.31}, "F3": {"Vzz_1e21_V_per_m2": -0.39, "asymmetry": 0.78}}}, "ground_state": {"method": "r²SCAN", "program": "dft", "energy_above_hull_meV_per_atom": 41, "magnetic_order": "none"}, "notes_on_the_results": {"notes": ["By Löwdin's projections, N's p orbital along the axis of Vzz holds 1.36 electrons, and the two across it 1.41 each on average. These counts move charge from anions to cations, so they compare only between sites with like neighbours, and to about 0.03 electron. In our tests an imbalance of under 0.2 electron followed the gradient poorly."]}, "run_times": {"this_property": ["r²SCAN single point with electric field gradients (14 atoms, 120 k-points): 25 s on 4 vCPUs (AMD EPYC).", "r²SCAN single point (14 atoms, 120 k-points): 31 s on 4 vCPUs (AMD EPYC).", "Together these used 3.7 vCPU-minutes."]}}